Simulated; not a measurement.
{"formula": "RbSbH2Br8", "space_group": "P-1", "property": "band gap", "method": {"name": "HSE06, without phonons or spin–orbit coupling, but for the values that name the coupling", "program": "dft", "known_error": "In our tests on 31 oxides and halides of Zn, Cd, Ga, In, Ge, Sn or Sb, HSE06's gap was nearly always narrower than the measured one, by 0.55 eV on average."}, "notes": ["The change that spin–orbit coupling makes to the gap is from HSE06 made self-consistent with it.", "Coordinates of k are in the reciprocal axes of the conventional cell."], "caution": "The crystal's structure or ground state is in some doubt; see the notes after the results.", "structure": {"cell": {"a": 6.52, "b": 6.586, "c": 9.385, "alpha": 76.48, "beta": 79.02, "gamma": 77.83}, "sites": [["Rb", "1a", 0, 0, 0], ["Sb", "1b", 0, 0, 0.5], ["H", "2i", 0.4541, 0.7169, 0.2709], ["Br", "2i", 0.1641, 0.221, 0.2538], ["Br", "2i", 0.0904, 0.2516, 0.6418], ["Br", "2i", 0.3616, 0.7591, 0.5237], ["Br", "2i", 0.5156, 0.6945, 0.1177]], "relaxed_in": "r²SCAN+rVV10", "starting_structure": "a calculated one from the Alexandria database"}, "values": {"band_gap_eV": 2.05, "gap_type": "indirect", "valence_top_at": "zone-boundary point k = (0, 0.5, 0)", "conduction_bottom_at": "zone-boundary point k = (0.5, 0.5, 0)", "least_direct_gap_eV": 2.19, "least_direct_gap_at": "Γ", "band_gap_with_spin_orbit_eV": 2.04, "least_direct_gap_with_spin_orbit_eV": 2.11}, "ground_state": {"method": "r²SCAN+rVV10", "program": "dft", "energy_above_hull_meV_per_atom": 35, "band_gap_eV": 1.31, "band_gap_with_spin_orbit_eV": 1.31, "magnetic_order": "none"}, "notes_on_the_results": {"notes": ["The remaining notes are on the crystal's structure and ground state.", "The crystal's relaxation moved far from the starting structure."]}, "run_times": {"this_property": ["HSE06 single point with band energies (12 atoms, 48 k-points, bands at 6 k-points): 43 s on 32 vCPUs (Intel Xeon).", "HSE06 single point with band energies (12 atoms, 12 k-points, bands at 2 k-points): 10 s on 16 vCPUs (Intel Xeon).", "HSE06+SOC single point with band energies (12 atoms, 12 k-points, bands at 2 k-points): 85 s on 16 vCPUs (Intel Xeon).", "Together these used 48 vCPU-minutes."]}}